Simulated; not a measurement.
{"formula": "C7H10Al3FNO12P3", "space_group": "P-1", "property": "point defect", "of": {"defect": "F vacancy"}, "method": {"name": "r²SCAN+rVV10 supercell at one k-point, searched from several starting structures in PBEsol, corrected for its size, and set against HSE06's band edges", "program": "VASP 6.6.1, with our DFT code for the band edges and the permittivity, and pydefect 0.10.1 for the correction", "known_error": "Seven anion vacancies' levels were 0.6 eV from measured ones on average; formation energies were 0.5 eV off for Schottky and Frenkel pairs, nearly all in halides, and a like calculation of neutral oxygen vacancies was 0.8 eV off."}, "notes": ["Charges from +3 to −1 were calculated, in a supercell of 74 atoms whose images lie 9.1 Å apart. There, at one mean-value k-point, away from Γ, VASP relaxed 13 defect structures with PBEsol, and then, with r²SCAN+rVV10, the best at each charge that the defect held. A relaxation stops, often at its first step in the second functional, once it is predicted to gain under 4 meV more in the first or 8 meV in the second, and that gain is counted. One that runs out of steps may have up to 50 meV left. The size correction (after Kumagai and Oba) uses a static permittivity of 4.2 to 4.7 by axis.", "The remaining notes are on the crystal's structure and ground state.", "The gap in r²SCAN+rVV10 is typically 20 to 30% too narrow, by our tests."], "caution": "Some of these results are doubtful; see the notes after them.", "structure": {"cell": {"a": 9.127, "b": 9.265, "c": 9.326, "alpha": 77.93, "beta": 88.15, "gamma": 87.01}, "sites": [["N", "2i", 0.1557, 0.1174, 0.2872], ["H", "2i", 0.0147, 0.7273, 0.7645], ["H", "2i", 0.0354, 0.0973, 0.1074], ["H", "2i", 0.0495, 0.8417, 0.3757], ["H", "2i", 0.0679, 0.1418, 0.7755], ["H", "2i", 0.0656, 0.425, 0.4084], ["H", "2i", 0.095, 0.0186, 0.6566], ["H", "2i", 0.1834, 0.9656, 0.1517], ["H", "2i", 0.2819, 0.3293, 0.5671], ["H", "2i", 0.3294, 0.9665, 0.345], ["H", "2i", 0.4169, 0.0999, 0.5338], ["Al", "2i", 0.1645, 0.6328, 0.0703], ["Al", "2i", 0.3696, 0.6039, 0.6609], ["Al", "2i", 0.4375, 0.1312, 0.9062], ["C", "2i", 0.0111, 0.0802, 0.7083], ["C", "2i", 0.0818, 0.2433, 0.3018], ["C", "2i", 0.0924, 0.0235, 0.1965], ["C", "2i", 0.127, 0.3241, 0.3993], ["C", "2i", 0.248, 0.2721, 0.4848], ["C", "2i", 0.2761, 0.0675, 0.3658], ["C", "2i", 0.3238, 0.1431, 0.4667], ["P", "2i", 0.189, 0.3909, 0.8957], ["P", "2i", 0.3496, 0.8316, 0.8609], ["P", "2i", 0.3827, 0.6418, 0.321], ["O", "2i", 0.0231, 0.3726, 0.8946], ["O", "2i", 0.1951, 0.7818, 0.9244], ["O", "2i", 0.224, 0.4665, 0.0219], ["O", "2i", 0.2299, 0.4936, 0.7486], ["O", "2i", 0.2452, 0.6561, 0.2286], ["O", "2i", 0.2668, 0.2417, 0.9128], ["O", "2i", 0.3257, 0.6485, 0.4764], ["O", "2i", 0.3488, 0.9985, 0.8131], ["O", "2i", 0.3754, 0.7668, 0.7218], ["O", "2i", 0.46, 0.4904, 0.3219], ["O", "2i", 0.4623, 0.7653, 0.9767], ["O", "2i", 0.4871, 0.7647, 0.2691], ["F", "2i", 0.3957, 0.9993, 0.0807]], "relaxed_in": "r²SCAN+rVV10", "starting_structure": "a measured one from the Crystallography Open Database"}, "values": {"host_band_gap_eV": 5.19, "stable_charges": [1, 0], "further_charges_may_be_stable": true, "transition_levels": [{"charges": "+1/0", "above_valence_band_eV": null, "below_conduction_band_eV": null}], "formation_energy_with_fermi_level_at_valence_band_top_eV": {"+1": -2.8, "0": null}, "formation_energy_with_fermi_level_in_mid_gap_eV": -0.2, "growth_for_these_energies": {"chemical_potentials_from_elements_at_0_K_eV": {"F": -3.81}, "in_equilibrium_with": ["the phases into which the crystal would decompose, in its place", "elemental C", "N₂ gas at 1000 K and 1 bar", "solid CH₄ from the Materials Project", "solid AlPO₄ from the Materials Project", "solid NH₄AlF₄ from the Materials Project", "solid (NH₄)₃Al₂(PO₄)₃ from the Materials Project"]}, "opposite_growth": {"chemical_potentials_from_elements_at_0_K_eV": {"F": -3.59}, "in_equilibrium_with": ["the phases into which the crystal would decompose, in its place", "elemental C", "solid CH₄ from the Materials Project", "solid AlPO₄ from the Materials Project", "solid NH₄AlF₄ from the Materials Project", "solid (NH₄)₃Al₂(PO₄)₃ from the Materials Project", "solid Al(H₂PO₄)₂F from the Materials Project"], "adds_to_formation_energy_eV": 0.22}, "unpaired_electrons": {"+1": 0, "0": 1}}, "ground_state": {"method": "r²SCAN+rVV10", "program": "our DFT code", "energy_above_hull_meV_per_atom": 82, "magnetic_order": "none"}, "notes_on_the_results": {"notes": ["Aligned by the mean electrostatic potential, HSE06's valence-band top lies 0.84 eV below r²SCAN+rVV10's, and its conduction-band bottom 0.41 eV above r²SCAN+rVV10's, whose gap is 3.93 eV with the supercell's settings. Unless it is said below, a deep level stays put while those edges move, so its depth changes by that edge's shift.", "It isn't known whether the defect can turn negative.", "At a charge of +1, its 2 nearest Al (at first 1.87 Å away) move about 0.2 Å outwards, and its nearest H (at first 2.05 Å away) moves about 0.15 Å inwards. At a charge of 0 the defect has the localised electron. 29% of its orbital is on one N, with 58% in all on three C nearby. The N's 3 bonds to C, of 1.35 to 1.48 Å, change by between −0.03 and +0.04 Å.", "By these energies the crystal can't form from F₂, H₂, N₂ and O₂ at 1000 K and 1 bar (−1.09 eV for F, −0.71 eV for H, −1.03 eV for N and −1.10 eV for O), so, of the growths that its competing phases allow, the one that needs the least of those gases is taken, whether or not it is the best. These energies put the crystal 82 meV per atom above its competing phases of other formulas, so it is taken as level with them, which narrows the chemical potentials' range or fixes them.", "The following capture's numbers are only for information, and aren't settled, since the energy of one of its two charges isn't. At a charge of 0 the defect can capture a hole from the valence-band top, which frees 3.80 eV. The atoms then move, by 1.2 amu^½ Å in mass-weighted distance, and give 0.53 eV to phonons, so the emission peaks at 3.27 eV. Of that relaxation, 0.28 eV is the correction for the cell's size, mostly for the ions' polarisation beyond it. The motion and its forces are only those within the cell. By the forces that set off that motion, the phonons' mean energy is 134 meV, and so the Huang–Rhys factor is 3.9. That makes the band 0.63 eV wide at half its height in the cold, and 0.63 eV at 300 K. The two states' parabolas cross 5.1 eV up, which is the classical barrier to capture without light. Any error in HSE06's gap passes into these energies.", "At a charge of 0 the electron is loosely trapped. In our tests such ones came out up to 1.1 eV deeper than in HSE06, so that charge's energy and levels aren't settled.", "These numbers aren't settled, and are only for information. With the Fermi level at the valence-band top, the formation energy came out at 1.01 eV at a charge of 0. A localised carrier's energy is from an orbital of the distorted cell without it, and moves with its band edge from r²SCAN to HSE06. Counted from the valence-band top, the runs put the level (+1/0) at 3.80 eV.", "With the Fermi level at the valence-band top, the formation energy is −1.46 eV at a charge of +2. By these runs that charge is never stable, and in a larger cell the defect may not keep it.", "With the Fermi level less than 2.80 eV above the valence-band top its energy is below zero, so it would form until it had pushed the Fermi level back. No growth is in equilibrium with so unstable a crystal. Its own atoms' chemical potentials are on average 0.08 eV higher than those that are used, and one element's may be many times that, which would shift the formation energies, but not the levels.", "HSE06 often makes so wide a gap too narrow, by a few tenths of an eV or, in the widest, by over 2 eV, so levels may lie further from one edge or both than is given, and one just inside the true gap may be missed. The edges' error also passes into the formation energies of charged states, and of those with a shallow or localised carrier."]}, "run_times": {"this_property": ["Our DFT code, r²SCAN single point, 2 runs (74 atoms): 9 s (18 k-points) and 24 s (60 k-points) on 16 vCPUs (AMD EPYC).", "Our DFT code, r²SCAN single point with band energies, 3 runs (74 atoms): from 19 s (36 k-points, bands at 4 k-points) to 49 s (18 k-points, bands at 69 k-points) on 16 vCPUs (AMD EPYC), summing to 99 s.", "Our DFT code, HSE06 single point with band energies (74 atoms, 8 k-points, bands at 2 k-points): 6.3 min on 32 vCPUs (Intel Xeon).", "Our DFT code, r²SCAN DFPT Γ-point phonons, permittivity and Born charges with their ground state (74 atoms, 18 k-points, further k-points of its own for the field's response): 4.2 min on 16 vCPUs (AMD EPYC).", "pydefect, finite-size charge corrections, 20 runs: 2 to 3 s each on 4 vCPUs, summing to 52 s.", "Its runs, timed or not, include those on the perfect crystal, and any on an element, but not those behind its hull of competing phases."]}}